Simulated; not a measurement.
{"formula": "Sc2O3", "space_group": "Ia-3", "property": "point defect", "of": {"defect": "Sc vacancy", "site": ["Sc", "8a", 0, 0, 0]}, "method": {"name": "HSE06 supercell at one k-point, with the atoms relaxed from where r²SCAN left them after a search in PBEsol, and corrected for its size, with r²SCAN's changes of energy in a larger supercell of 160 atoms", "program": "VASP 6.6.1, with our DFT code for the band gap and the permittivities, and pydefect 0.10.1 for the correction", "known_error": "This sort of defect wasn't checked systematically, but donors' levels deeper than 0.1 eV were 0.3 eV from measured ones on average, and anion vacancies' 0.5 eV; it binds localised holes less deeply than our study in r²SCAN, by up to 2 eV in the widest gaps; those tests had no larger supercell and no relaxation in the hybrid."}, "notes": ["Each charge's spin was chosen at a k-point that splits degenerate levels, and in PBEsol unless another came close there, so a higher one may be the true one. Only the nearest neighbours are listed, so longer bonds may be left out. An element's sites are numbered in the order in which the structure lists them.", "The remaining notes are on the crystal's structure and ground state.", "The gap in r²SCAN is typically 20 to 30% too narrow, by our tests."], "caution": "Some of these results are doubtful; see the notes after them.", "structure": {"cell": {"a": 9.836}, "sites": [["Sc", "8a", 0, 0, 0], ["Sc", "24d", 0.2859, 0, 0.25], ["O", "48e", 0.0955, 0.1415, 0.6312]], "relaxed_in": "r²SCAN", "starting_structure": "a measured one from the Crystallography Open Database"}, "values": {"host_band_gap_eV": 5.72, "stable_charges": [3, 2, 1, 0, -2, -3], "further_charges_may_be_stable": true, "transition_levels": [{"charges": "+3/+2", "above_valence_band_eV": 0.21, "below_conduction_band_eV": 5.5}, {"charges": "+2/+1", "above_valence_band_eV": 0.75, "below_conduction_band_eV": 4.96}, {"charges": "+1/0", "above_valence_band_eV": 1.33, "below_conduction_band_eV": 4.39}, {"charges": "0/-2", "above_valence_band_eV": 1.5, "below_conduction_band_eV": 4.22}, {"charges": "-2/-3", "above_valence_band_eV": 1.53, "below_conduction_band_eV": 4.19}]}, "ground_state": {"method": "r²SCAN", "program": "our DFT code", "energy_above_hull_meV_per_atom": 0, "magnetic_order": "none"}, "notes_on_the_results": {"notes": ["Charges from +3 to −3 were calculated, in a supercell of 80 atoms whose images lie 9.8 Å apart. There, at one mean-value k-point, away from Γ, VASP relaxed 110 defect structures with PBEsol, and then, with r²SCAN, the best at each charge that the defect held. A relaxation stops, often at its first step in the second functional, once it is predicted to gain under 4 meV more in the first or 8 meV in the second, and that gain is counted. One that runs out of steps may have up to 50 meV left. The size correction (after Kumagai and Oba) uses a static permittivity of 15.6. Each of two sites of Sc had its own search through the charges. The numbers here are for the site Sc1, on which the defect costs least in r²SCAN, to within 0.1 eV, in mid-gap.", "VASP then relaxed the perfect cell and eight of the defect's structures in HSE06, on the same lattice. The perfect cell's atoms moved by up to 0.01 Å, which gained 0.01 eV, and the defect's structures were given the same moves beforehand. The valence-band top is the perfect cell's highest level, moved by r²SCAN's step from its k-point to the true top. The gap of 5.72 eV is HSE06's by our DFT code on r²SCAN's structure, plus the 0.02 eV by which relaxing widened it at the cell's k-point.", "With r²SCAN, VASP also relaxed the states that are stable or nearly so in a larger supercell, of 160 atoms whose images lie 13.9 Å apart, and corrected them likewise. That changed their energies by +0.11 eV at +2, +0.13 eV at +1, +0.10 eV at 0, +0.04 eV at −2 and +0.04 eV at −3. HSE06 wasn't run in that cell, and its energies at those charges are given the same changes.", "As the Fermi level rises through the gap, the defect's charge seems to go from +3 to +2, then +1, then 0, then −2, then −3. (+3/+2) lies 0.21 eV above the valence-band top and 5.50 eV below the conduction-band bottom. (+2/+1) lies 0.75 eV above the valence-band top and 4.96 eV below the conduction-band bottom. (+1/0) lies 1.33 eV above the valence-band top and 4.39 eV below the conduction-band bottom. (0/−2) lies 1.50 eV above the valence-band top and 4.22 eV below the conduction-band bottom. It takes more than one electron at once (negative U), and there the charge −1 lies 0.14 eV higher. (−2/−3) lies 1.53 eV above the valence-band top and 4.19 eV below the conduction-band bottom.", "Counting from the valence-band top, the study from r²SCAN's energies, in HSE06's gap of 5.70 eV on r²SCAN's structure, has (+2/+1) at 0.85 eV; (+1/0) at 1.14 eV; (0/−2) unsettled at 1.19 eV; (−2/−3) at 1.71 eV. That study's energy at a charge of −2 isn't plain r²SCAN's, whose self-interaction tends to spread a carrier. The trapped hole's energy is taken from its orbital, as calculated in the same structure without that carrier. Not all of that study's levels are settled.", "At a charge of −3, its 6 nearest O (at first 2.12 Å away) move about 0.25 Å outwards. At a charge of −2, with one unpaired electron and 76% of the atoms' spin on one O, its 6 nearest O (at first 2.12 Å away) move about 0.25 Å outwards. At a charge of 0, with one unpaired electron and 87% of the atoms' spin on two O, one O atom nearby moves 1.5 Å towards the site, and then has 1 O at 1.34 Å. At a charge of +1, one O atom nearby moves 1.6 Å towards the site, and then has 2 O at 1.44 Å. At a charge of +2, with one unpaired electron and 67% of the atoms' spin on one O, one O atom nearby moves 2.1 Å, into the empty site, and then has 2 O at 1.42 Å.", "The defect's own relaxation in HSE06 gained 0.85 eV at +3, 0.10 eV at +2, 0.08 eV at +1, 0.08 eV at 0, 0.80 eV at −1, 0.01 eV at −2 and 0.02 eV at −3. With self-interaction taken out, the study in r²SCAN traps a hole 1.71 eV from the valence-band top, at a charge of −2. Methods can differ by half an eV or more on such a carrier, even on one structure.", "The following capture's numbers are only for information, and aren't settled, since one of its two states isn't counted as stable. At a charge of 0 the defect can capture an electron from the conduction-band bottom, which frees 4.07 eV. The atoms then rearrange, by 7.7 amu^½ Å in mass-weighted distance, and give 3.98 eV to phonons, so the emission peaks at 0.09 eV. Of that relaxation, 0.27 eV is the correction for the cell's size, mostly for the ions' polarisation beyond it. The motion and its forces are only those within the cell. An atom moves by 1.5 Å or more, so that distance is too long if a like site lies nearer. By the forces that set off that motion, the phonons' mean energy is 24 meV, and so the Huang–Rhys factor is 168. That makes the band 0.72 eV wide at half its height in the cold, and 1.11 eV at 300 K. The two states' parabolas cross 0.00 eV up, which is the classical barrier to capture without light. Any error in HSE06's gap passes into these energies. This capture is at the level (0/−1), 1.64 eV above the valence-band top and 4.07 eV below the conduction-band bottom. That isn't among the levels above, since the state at a charge of −1 misses being stable by 0.14 eV where it comes nearest. In that state, with two unpaired electrons and 75% of the atoms' spin on two O, its 6 nearest O (at first 2.12 Å away) move about 0.25 Å outwards.", "At a charge of −1 or above, the vacancy's holes can bond the anions around it in many ways. So further starting structures brought those anions together, or moved one towards the empty site. The most promising new structures, if any, were also relaxed in r²SCAN, and count where it finds them clearly lower. A still lower one isn't ruled out. That near the valence-band top, and at so high a charge, (+3/+2) may not lie in the gap at all, given the error of the correction for the cell's size.", "The levels on the other site are only for information, and are from r²SCAN's energies in the first supercell, counted from HSE06's valence-band top. On Sc2 it costs 0.11 eV more in mid-gap, and has (+2/+1) at 0.95 eV; (+1/0) at 1.04 eV; (0/−2) at 1.60 eV; (−2/−3) at 1.84 eV.", "The study in r²SCAN has these doubts, which the hybrid hasn't tested. A separate search, for the crystal's neutral vacancies, which our DFT code relaxed from a learned potential's guesses, found this defect lower without the larger supercell, with a formation energy at the valence-band top of 5.58 eV at a charge of 0, though perhaps on another site. So a stable charge or a level may be missing or wrong here.", "The larger supercell raises the level (+3/+2) by 0.11 eV, or 2% of the gap. That move may be false, since the charge +3 wasn't run there and got no change. HSE06 often makes so wide a gap too narrow, by a few tenths of an eV or, in the widest, by over 2 eV, so levels may lie further from one edge or both than is given, and one just inside the true gap may be missed.", "The remaining notes are on the crystal's structure and ground state.", "Only estimates put some other structures of this formula higher, so one may still be lower. They rest partly on a stored DFT result in ABINIT's r²SCAN, shifted by a fit to the scale of our DFT code's r²SCAN, and partly on a structure that a learned potential relaxed, and DFT didn't."]}, "run_times": {"this_property": ["Our DFT code, r²SCAN single point (40 atoms, 3×3×3 k-mesh): 9 s on 4 vCPUs (AMD EPYC).", "Our DFT code, HSE06 single point with band energies (40 atoms, 3×3×3 k-mesh, bands at 3 k-points): 2.1 min on 16 vCPUs (AMD EPYC).", "Our DFT code, r²SCAN single point with band energies (40 atoms, 4×4×4 k-mesh, bands at 4 k-points): 6 s on 16 vCPUs (AMD EPYC).", "Our DFT code, r²SCAN DFPT Γ-point phonons, permittivity and Born charges with their ground state (40 atoms, 3×3×3 k-mesh, further k-points of its own for the field's response): 77 s on 16 vCPUs (AMD EPYC).", "pydefect, finite-size charge corrections, 148 runs: 2 to 5 s each on 4 vCPUs, summing to 5.8 min.", "Its runs, timed or not, include those on the perfect crystal, and the semilocal search for the defect's structures."]}}